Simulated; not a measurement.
{"formula": "HgZn2O3", "space_group": "Fdd2", "property": "Bader charges", "method": {"name": "r²SCAN, with Bader's analysis of the density", "program": "our DFT code", "known_error": "In our tests on over 100 crystals, our DFT code's and VASP's mean charges of an element differed by 0.01 e in the median, and by about 0.3 e at most, in perchlorates, where our DFT code's match a calculation with all the electrons."}, "notes": ["Sites are numbered by element in the order of the structure's list, and are given only where an element's atoms differ by 0.05 e or more.", "A Bader charge is not an oxidation state: in a salt it's usually smaller, and in an alloy it also counts how the atoms share the space.", "Our own script averages the atoms' charges, and gives any maximum of the density on a bond between two like atoms of a non-metal or metalloid to those atoms.", "Electrons between the atoms, as in an electride, count as an atom's unless the density has a maximum there.", "The values leave out spin–orbit coupling."], "caution": "The crystal's structure or ground state is in some doubt; see the notes after the results.", "structure": {"cell": {"a": 6.769, "b": 20.435, "c": 9.324}, "sites": [["Hg", "16b", 0.0091, 0.1715, 0], ["Zn", "8a", 0, 0, 0.4919], ["Zn", "8a", 0, 0, 0.9938], ["Zn", "16b", 0.0004, 0.3364, 0.9938], ["O", "16b", 0.0016, 0.2636, 0.1336], ["O", "16b", 0.0232, 0.4235, 0.6169], ["O", "16b", 0.0276, 0.0816, 0.6054]], "relaxed_in": "r²SCAN", "starting_structure": "a calculated one from the Alexandria database"}, "values": {"mean_charges_e": {"Hg": 0.92, "Zn": 1.29, "O": -1.17}, "charges_of_unlike_sites_e": {"O1": -1.18, "O2": -1.13, "O3": -1.19}, "mean_basin_volumes_Å3": {"Hg": 20.3, "Zn": 10.6, "O": 13.0}}, "ground_state": {"method": "r²SCAN", "program": "our DFT code", "energy_above_hull_meV_per_atom": 82, "magnetic_order": "none"}, "notes_on_the_results": {"notes": ["The remaining notes are on the crystal's structure and ground state.", "The ground state's bands, in r²SCAN, touch or overlap only slightly, and that functional can close a real gap."]}, "run_times": {"this_property": ["Our DFT code, r²SCAN single point with Bader charges (24 atoms, 288 k-points): 34 s on 16 vCPUs (AMD EPYC)."]}}